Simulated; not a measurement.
{"formula": "Y4IrPd2", "space_group": "R-3m", "property": "Mössbauer parameters", "of": {"nucleus": "193Ir"}, "method": {"name": "r²SCAN", "program": "dft", "known_error": "These runs use's own PAW data, which differ from the ground state's."}, "notes": ["Spin–orbit coupling is left out, which can move the gradients at and beside Ir. In our tests it moved some heavy elements' by next to nothing, and Bi's in Bi₂Se₃ by over half."], "structure": {"cell": {"a": 4.868, "c": 24.16}, "sites": [["Y", "6c", 0, 0, 0.1226], ["Y", "6c", 0, 0, 0.3734], ["Ir", "3a", 0, 0, 0], ["Pd", "6c", 0, 0, 0.2496]], "relaxed_in": "r²SCAN", "starting_structure": "a calculated one from the Alexandria database"}, "values": {"sites": {"Ir": {"isomer_shift_mm_per_s": 2.02, "quadrupole_splitting_mm_per_s": 0.5, "Vzz_1e21_V_per_m2": 3.21, "asymmetry": 0, "Vzz_axis": "along c (towards a neighbouring Y)"}}}, "ground_state": {"method": "r²SCAN", "program": "dft", "energy_above_hull_meV_per_atom": 77, "magnetic_order": "none"}, "notes_on_the_results": {"notes": ["The parameters are for atoms at rest. Velocities are for the γ ray of 73 keV. The splitting has the sign of eQVzz, for the ground level's tabulated quadrupole moment Q of +751 mb (Stone, IAEA, INDC(NDS)-0833, 2021).", "By Löwdin's projections in the DFT code, Ir's d orbitals hold 8.13 electrons, and dxy + dx²−y² − (dxz + dyz)/2 − dz² is +0.04, with z along the axis of Vzz. These counts move charge from anions to cations, so they compare only between sites with like neighbours, and to about 0.03 electron. A positive imbalance makes Vzz more positive, but uneven p orbitals, which aren't counted, often outweigh it.", "The isomer shift is against Ir metal, from the density at the nucleus by a straight line that is fitted to the measured shifts of 7 sites. So few sites make the known error itself unsure, and five of them are complex ions, which we calculated in salts of our own choice."]}, "run_times": {"this_property": ["r²SCAN single point with electric field gradients (7 atoms, 2,916 k-points): 78 s on 4 vCPUs (Intel Xeon).", "r²SCAN single point with electric field gradients on a coarser k-mesh as a check (7 atoms, 1,323 k-points): 30 s on 4 vCPUs (Intel Xeon).", "r²SCAN single point (7 atoms, 500 k-points): 16 s on 4 vCPUs (Intel Xeon).", "Together these used 8.3 vCPU-minutes."]}}